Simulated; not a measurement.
{"formula": "Hf2TiC3", "space_group": "P-3m1", "property": "electric field gradients and quadrupole couplings", "method": {"name": "r²SCAN", "program": "dft", "known_error": "In our tests on 74 crystals, 83 quadrupole couplings of various elements lay typically 10% from the measured ones, and within 25% four times in five, though small ones can be far off."}, "notes": ["The gradients are for atoms at rest. Vzz is the tensor's principal value of largest size. A coupling is the size of eQVzz/h, for the isotope's tabulated quadrupole moment Q (Stone, IAEA, INDC(NDS)-0833, 2021). A site's number counts its element's sites in the structure's order.", "Spin–orbit coupling is left out, which can move the gradients at and beside Hf. In our tests it moved some heavy elements' by next to nothing, and Bi's in Bi₂Se₃ by over half."], "caution": "Some of these results are doubtful; see the notes after them.", "structure": {"cell": {"a": 3.217, "c": 7.85}, "sites": [["Hf", "2d", "1/3", "2/3", 0.3276], ["Ti", "1a", 0, 0, 0], ["C", "1b", 0, 0, 0.5], ["C", "2d", "1/3", "2/3", 0.8436]], "relaxed_in": "r²SCAN", "starting_structure": "a calculated one from the Open Quantum Materials Database"}, "values": {"sites": {"Hf": {"Vzz_1e21_V_per_m2": 1.21, "asymmetry": 0.0, "isotope": "177Hf", "quadrupole_coupling_size_MHz": 98.9, "highest_NQR_line_MHz": 21.2}, "Ti": {"Vzz_1e21_V_per_m2": -0.43, "asymmetry": 0.0, "Vzz_axis": "along c", "isotope": "49Ti", "quadrupole_coupling_size_MHz": 2.6, "highest_NQR_line_MHz": 0.556}, "C1": {"Vzz_1e21_V_per_m2": 0.07, "asymmetry": 0.0}, "C2": {"Vzz_1e21_V_per_m2": 0.04}}}, "ground_state": {"method": "r²SCAN", "program": "dft", "energy_above_hull_meV_per_atom": 40, "magnetic_order": "none"}, "notes_on_the_results": {"notes": ["At Hf, C1 and C2, a coarser mesh of k-points may change the gradient by up to a quarter, or by 0.04 × 10²¹ V/m² where it is small.", "At C2 the asymmetry comes out as 0.00. Only Vzz is given as a value, and it shows only that the gradient is near zero, since in a metal so small a one may be mostly the k-mesh's noise."]}, "run_times": {"this_property": ["r²SCAN single point with electric field gradients (6 atoms, 6,561 k-points): 7 s on 16 vCPUs (AMD EPYC).", "r²SCAN single point with electric field gradients (6 atoms, 3,087 k-points): 20 s on 4 vCPUs (AMD EPYC).", "Together these used 3.2 vCPU-minutes."]}}